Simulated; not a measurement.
{"formula": "BaGaSbO5", "space_group": "C2/c", "property": "band gap under pressure", "method": {"name": "r²SCAN, from cells of slightly less and more volume with the shape and atoms relaxed, at 0 K", "program": "dft", "known_error": "In our tests of r²SCAN on nine mostly stiff crystals without moments, the gap's dE/d ln V was on average 1.0 eV from the measured one and its dE/dP 7 meV per GPa, though a soft crystal's error per GPa can be many times that."}, "notes": ["The slopes leave out spin–orbit coupling, which can change them.", "The remaining notes are on the crystal's structure and ground state.", "The gap in r²SCAN is typically 20 to 30% too narrow, by our tests."], "caution": "Some of these results are doubtful; see the notes after them.", "structure": {"cell": {"a": 7.058, "b": 9.5, "c": 7.449, "beta": 113.94}, "sites": [["Ba", "4e", 0, 0.3373, 0.25], ["Ga", "4e", 0, 0.6938, 0.25], ["Sb", "4a", 0, 0, 0], ["O", "4e", 0, 0.0626, 0.25], ["O", "8f", 0.0929, 0.1941, 0.5986], ["O", "8f", 0.2048, 0.4294, 0.9131]], "relaxed_in": "r²SCAN", "starting_structure": "a calculated one from the Alexandria database"}, "values": {"gap_slope_with_pressure_meV_per_GPa": 80.2, "gap_slope_with_log_volume_eV": -8.97, "least_direct_gap_slope_with_log_volume_eV": -8.42, "hydrostatic_bulk_modulus_GPa": 112}, "ground_state": {"method": "r²SCAN", "program": "dft", "energy_above_hull_meV_per_atom": 37, "band_gap_eV": 2.68, "band_gap_with_spin_orbit_eV": 2.68, "magnetic_order": "none"}, "notes_on_the_results": {"notes": ["With 2% less and more volume (steps of 0.02 in ln V), and the shape and atoms relaxed, the pressure changes by +2.30 and −2.17 GPa, which is a bulk modulus of 112 GPa. Each 1% of volume changes a by 0.61%, b by 0.23% and c by 0.40%, and the angles too.", "The r²SCAN gap changes by +178 meV when squeezed and by −181 meV when stretched, so dE/d ln V is −8.97 eV and dE/dP is 80.2 meV per GPa.", "The least direct gap changes by +167 meV when squeezed and by −169 meV when stretched, so its dE/d ln V is −8.42 eV and its dE/dP is 75.3 meV per GPa.", "A small strain leads to a lower energy, so the structure may be unstable, and these results are for it with its symmetry kept."]}, "run_times": {"this_property": ["r²SCAN relaxation in a fixed cell, 7 runs (16 atoms, 180 k-points): from 15 s (3 steps) to 22 s (5 steps) on 16 vCPUs (AMD EPYC), summing to 2.1 min.", "r²SCAN single point with band energies, 3 runs (16 atoms, 45 k-points, bands at 58 k-points): 7 to 8 s each on 16 vCPUs (AMD EPYC), summing to 22 s.", "Together these used 40 vCPU-minutes."]}}